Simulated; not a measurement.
{"step": "NH3* + O* → NH2* + OH*", "face": "Ni₂Al₃(10-11)", "about": "Part of a network of reactions for the thermal atomic layer deposition of Ni2Al3 on itself. The slab was cut from the crystal at rev-vdW-DF2's lattice (a = 4.023, c = 4.895 Å), and is 8.5 Å thick, with its lowest 56% of atoms held and Al outermost. In rev-vdW-DF2 it had the lowest surface energy of 27 endings of 9 low-index faces that aren't polar, each in its smallest cell, at chemical potentials midway between those of the film's equilibria with its two neighbouring solids. In rev-vdW-DF2's tests of this slab with Cl, CO and an adatom, a finer k-mesh than the energies' moved an energy of adsorption by up to 0.01 eV (0.9%), a wider cell (where the site was the same) by 0.01 eV (0.9%), and more held layers by 0.04 eV (2.9%), where the percentages are of those energies' mean size.", "method": "Plane-wave PAW DFT in our DFT code. rev-vdW-DF2 made the structures and vibrations, from starts that learned potentials proposed, and r²SCAN+rVV10, optB88-vdW and RPBE are single points on those structures. optB88-vdW is close kin to rev-vdW-DF2, so their agreement shows little, and RPBE has no dispersion, so it binds large fragments too weakly. A star marks what is adsorbed. Each fragment is alone in its cell on a clean face, where a film that grows is crowded and rough. Energies are electronic, with no zero-point energy unless they say so. The slab is Al60Ni30, with its lowest 50 atoms held, in a cell of 1.21 nm² by 25 Å, with a dipole correction. Its k-mesh is 2×2 shifted for structures and 3×3 for energies, which are extrapolated from a Gaussian smearing of 0.2 eV. Each energy had a search for lower electronic states. rev-vdW-DF2's also tested for a magnet, and the other methods have spin only where it found one. Wavenumbers are with the slab held still, so by the reduced mass the stretch of a bond to one of its atoms is too low, by up to about half where that atom is much the lighter. Reactants and products are each at their lowest found, and apart, from runs that aren't among those timed here. Atoms count as bonded within 1.22 times the sum of their covalent radii plus 0.1 Å, and hollows of different stacking aren't told apart.", "search": "The learned potential PET-MAD began 18 scans and 40 guesses with the bonds half made, and refined the lowest, which it also tried at 24 other places. Another learned potential climbed from 32 copies of the lowest tops. DFT tried 2 of the lowest paths, and a lower one may exist. Moves between sites and conformers are taken to be faster than the step. One calculator jumped between all these structures, which is the likely cause of any warning on its trajectory's energy.", "known_errors": ["Against 15 barriers of small molecules on Ru, Rh, Ir and NiAl, derived from measurements (three are those of functionals that match molecular beams, one of them RPBE), the mean absolute error was 0.41 eV (46% of the mean size) in rev-vdW-DF2, 0.50 (55%) in r²SCAN+rVV10, 0.35 (39%) in optB88-vdW and 0.16 (18%) in RPBE. On average rev-vdW-DF2 put the 7 from the gas 0.56 eV (77%) too low, the 5 splittings on the surface 0.29 eV (31%) too low and the 3 recombinations 0.28 eV (22%) too high. In rev-vdW-DF2, 29 differences between them of over 0.2 eV (0.87 on average) were 58% off, and 86% had the right sign. So rev-vdW-DF2 missed our pass mark (0.2 eV and 25%, with differences under 50% off and 85% right in sign). RPBE met it. Trends between faces are barely tested. No measured case had a halogen, a precursor or a large ligand, or was on Mo or a silicide.", "A random 162 steps were searched again on PET-MAD alone, about three times as hard and from another seed. In rev-vdW-DF2 its top was over 0.1 eV lower (about 14% of a typical barrier) in 24, and that much higher in 11. Only 10 of the lower ones were converged saddles that lead to the products, and those were at most 0.5 eV lower.", "As a test of the program alone, VASP made r²SCAN+rVV10 single points on the same structures for 1099 steps of smaller fragments without spin. Its barriers differed from our DFT code's by a mean 0.004 eV (0.6% of their mean size), and by at most 0.03."], "outcome": "The top is a saddle that was converged on DFT's forces, with a negative curvature along its mode. DFT relaxations from its two sides gave the structures before and after it. Those could stop at 0.05 eV/Å, so either may be a shelf and no true minimum.", "top_above_the_reactants_eV": {"rev-vdW-DF2": 0.4, "r²SCAN+rVV10": 0.45, "optB88-vdW": 0.39, "RPBE": 0.37, "range": "0.08 eV, 20% of their mean size (0.06 eV without RPBE)"}, "reaction_energy_eV": {"rev-vdW-DF2": -0.18, "r²SCAN+rVV10": -0.18, "optB88-vdW": -0.17, "RPBE": -0.28, "range": "0.11 eV, 54% of their mean size (0.01 eV without RPBE)", "signs": "agree"}, "rates": {"about": "By transition-state theory, at kT/h over the highest in free energy of the top and the two sides, with no tunnelling, diffusion or count of equivalent paths. Where two fragments meet, a constant is per site, and is to be multiplied by both coverages. The adsorbate's atoms vibrate harmonically on a rigid slab, with imaginary modes and those under 50 cm⁻¹ raised to that, which understates the entropy of what is loosely bound.", "°C": [200, 300, 400], "forward": {"rev-vdW-DF2_zero_point_change_to_the_top_eV": -0.13, "rev-vdW-DF2_prefactor_over_the_top_at_300_°C_per_s": "5.9e+11", "log10_rate_constant_per_s": {"rev-vdW-DF2": [8.9, 9.4, 9.8], "r²SCAN+rVV10": [8.3, 8.9, 9.3], "optB88-vdW": [8.9, 9.4, 9.8], "RPBE": [9.2, 9.6, 10.0], "range": [0.9, 0.7, 0.7], "range_without_RPBE": [0.6, 0.5, 0.5]}}, "backward": {"rev-vdW-DF2_zero_point_change_to_the_top_eV": -0.1, "rev-vdW-DF2_prefactor_over_the_top_at_300_°C_per_s": "5.0e+12", "log10_rate_constant_per_s": {"rev-vdW-DF2": [7.7, 8.6, 9.2], "r²SCAN+rVV10": [7.0, 8.0, 8.7], "optB88-vdW": [7.7, 8.6, 9.2], "RPBE": [6.8, 7.8, 8.6], "range": [0.9, 0.8, 0.6], "range_without_RPBE": [0.7, 0.6, 0.5]}}}, "in_rev-vdW-DF2": {"apart": {"NH3*": "N to 1 Al", "O*": "O to 3 Al", "NH2*": "N to 2 Al", "OH*": "O to 2 Al"}, "along_the_path": {"before": {"eV_against_the_top_on_the_structures_mesh": -0.17, "parting_N1–H3_Å": 1.07, "forming_H3–O5_Å": 1.73, "bonded": "N to 1 Al; O to 2 Al"}, "top": {"eV_against_the_top_on_the_structures_mesh": 0.0, "parting_N1–H3_Å": 1.36, "forming_H3–O5_Å": 1.19, "bonded": "N to 1 Al; O to 2 Al"}, "after": {"eV_against_the_top_on_the_structures_mesh": -0.05, "parting_N1–H3_Å": 1.76, "forming_H3–O5_Å": 1.03, "bonded": "N to 1 Al; O to 2 Al"}}, "at_the_top": {"bonds_to_the_slab_Å": {"N1–Al(s)": [1.94], "O5–Al(s)": [1.86, 1.86]}, "own_bonds_Å": {"N1–H2": 1.03, "N1–H4": 1.02, "H3–O5": 1.19}, "bader_charge_e": -1.72, "bader_charges_e": {"N1": -1.39, "H2": 0.34, "H3": 0.55, "H4": 0.35, "O5": -1.57}, "work_function_eV": {"clean": 3.87, "with_it": 3.73}, "largest_move_of_a_slab_atom_Å": 0.43, "wavenumbers_cm-1": "840i 139 204 352 439 455 503 624 705 738 1359 1514 1530 3354 3436", "structure_Å": "N1 0.00 0.00 2.03; H2 0.08 -0.88 2.55; H3 -1.32 0.29 1.89; H4 0.49 0.71 2.58; O5 -2.44 0.36 1.48; Al(s) 0.53 -0.06 0.16; Al(s) -2.38 -0.92 0.13; Al(s) -2.85 1.70 0.26"}}, "run_times": ["a search for a fragment's poses with the learned potential PET-MAD (94 atoms): 107 s on 16 vCPUs (AMD EPYC).", "a search for a step's saddles with the learned potential PET-MAD (95 atoms): 1,866 s on 16 vCPUs (AMD EPYC).", "rev-vdW-DF2 search for a saddle and its ends in our DFT code, with the learned potential PET-MAD choosing the steps (95 atoms): 354 s on 16 vCPUs (AMD EPYC).", "rev-vdW-DF2 relaxation of a slab in our DFT code (90 atoms): 31 s on 16 vCPUs (AMD EPYC).", "rev-vdW-DF2 single point on a slab in our DFT code, with a search for lower electronic states, 3 runs (90 to 95 atoms): 43 to 650 s each on 16 vCPUs (Intel Xeon).", "r²SCAN+rVV10 single point on a slab in our DFT code, with a search for lower electronic states, 2 runs (90 to 95 atoms): 135 to 138 s each on 16 vCPUs (AMD EPYC).", "optB88-vdW single point on a slab in our DFT code, with a search for lower electronic states, 2 runs (90 to 95 atoms): 32 to 67 s each on 16 vCPUs (AMD EPYC, Intel Xeon).", "RPBE single point on a slab in our DFT code, with a search for lower electronic states, 2 runs (90 to 95 atoms): 42 to 77 s each on 16 vCPUs (AMD EPYC, Intel Xeon).", "searches for saddles and their ends with a learned potential, and not DFT (95 atoms): 19 s on one shared H100.", "rev-vdW-DF2 force constants of an adsorbate by finite differences in our DFT code (95 atoms): 416 s on 16 vCPUs (AMD EPYC)."]}